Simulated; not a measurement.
{"formula": "Sr5As4", "space_group": "Cmce", "property": "band gap under pressure", "method": {"name": "r²SCAN+rVV10, from cells of slightly less and more volume with the shape and atoms relaxed, at 0 K", "program": "dft", "known_error": "In our tests of r²SCAN on nine mostly stiff crystals without moments, the gap's dE/d ln V was on average 1.0 eV from the measured one and its dE/dP 7 meV per GPa, though a soft crystal's error per GPa can be many times that."}, "caution": "Some of these results are doubtful; see the notes after them.", "structure": {"cell": {"a": 16.074, "b": 8.116, "c": 8.156}, "sites": [["Sr", "4a", 0, 0, 0], ["Sr", "16g", 0.1468, 0.1683, 0.3367], ["As", "8d", 0.1968, 0, 0], ["As", "8f", 0, 0.1105, 0.6103]], "relaxed_in": "r²SCAN+rVV10", "starting_structure": "a calculated one from the Open Quantum Materials Database"}, "values": {"gap_slope_with_pressure_meV_per_GPa": -36.7, "gap_slope_with_log_volume_eV": 1.6, "least_direct_gap_slope_with_log_volume_eV": 0.75, "hydrostatic_bulk_modulus_GPa": 43.5}, "ground_state": {"method": "r²SCAN+rVV10", "program": "dft", "energy_above_hull_meV_per_atom": 0, "band_gap_eV": 0.67, "magnetic_order": "none"}, "notes_on_the_results": {"notes": ["With 2% less and more volume (steps of 0.02 in ln V), and the shape and atoms relaxed, the pressure changes by +0.91 and −0.83 GPa, which is a bulk modulus of 43.5 GPa. Each 1% of volume changes a by 0.35%, b by 0.32% and c by 0.33%.", "The r²SCAN+rVV10 gap changes by −35 meV when squeezed and by +29 meV when stretched, so dE/d ln V is 1.60 eV and dE/dP is −36.7 meV per GPa.", "The least direct gap changes by −15 meV when squeezed and by +15 meV when stretched, so its dE/d ln V is 0.75 eV and its dE/dP is −17.2 meV per GPa.", "A slope of under 1 eV in the volume is within the method's error, so even its sign is unsure.", "The remaining notes are on the crystal's structure and ground state.", "At its size, the gap in r²SCAN+rVV10 is typically 20 to 40% too narrow, by our tests, and can be under half the real one."]}, "run_times": {"this_property": ["r²SCAN+rVV10 relaxation in a fixed cell, 6 runs (18 atoms, 90 k-points): from 22 s (3 steps) to 30 s (4 steps) on 16 vCPUs (AMD EPYC), summing to 2.7 min.", "r²SCAN+rVV10 single point with band energies, 3 runs (18 atoms, 48 k-points): from 14 s (bands at 27 k-points) to 16 s (bands at 28 k-points) on 16 vCPUs (AMD EPYC), summing to 45 s.", "Together these used 56 vCPU-minutes."]}}